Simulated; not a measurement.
{"formula": "PdPt4B", "space_group": "C2/c", "property": "electric field gradients and quadrupole couplings", "method": {"name": "r²SCAN", "program": "our DFT code", "known_error": "These runs use's own PAW data, which differ from the ground state's."}, "notes": ["The gradients are for atoms at rest. Vzz is the tensor's principal value of largest size. A coupling is the size of eQVzz/h, for the isotope's tabulated quadrupole moment Q (Stone, IAEA, INDC(NDS)-0833, 2021). A site's number counts its element's sites in the structure's order.", "Spin–orbit coupling is left out, which can move the gradients at and beside Pt. In our tests it moved some heavy elements' by next to nothing, and Bi's in Bi₂Se₃ by over half."], "caution": "Some of these results are doubtful; see the notes after them.", "structure": {"cell": {"a": 5.984, "b": 9.179, "c": 6.302, "beta": 92.82}, "sites": [["Pd", "4e", 0, 0.1232, 0.25], ["Pt", "8f", 0.1025, 0.3662, 0.9509], ["Pt", "8f", 0.192, 0.1392, 0.6492], ["B", "4e", 0, 0.4542, 0.25]], "relaxed_in": "r²SCAN", "starting_structure": "a calculated one from the Alexandria database"}, "values": {"sites": {"Pd": {"Vzz_1e21_V_per_m2": 0.68, "asymmetry": 0.74, "isotope": "105Pd", "quadrupole_coupling_size_MHz": 10.9, "highest_NQR_line_MHz": 3.01}, "Pt1": {"Vzz_1e21_V_per_m2": -2.44, "asymmetry": 0.93, "Vzz_axis": "at 50° to its shortest bond (to B)"}, "Pt2": {"Vzz_1e21_V_per_m2": 2.97, "asymmetry": 0.97}, "B": {"Vzz_1e21_V_per_m2": -0.42, "asymmetry": 0.09, "isotope": "11B", "quadrupole_coupling_size_MHz": 0.413, "highest_NQR_line_MHz": 0.207}}}, "ground_state": {"method": "r²SCAN", "program": "our DFT code", "energy_above_hull_meV_per_atom": 22, "magnetic_order": "none"}, "notes_on_the_results": {"notes": ["At Pt1, a coarser mesh of k-points changes the gradient by 8%.", "By Löwdin's projections in our DFT code, Pt1's d orbitals hold 8.89 electrons, and dxy + dx²−y² − (dxz + dyz)/2 − dz² is +0.08, with z along the axis of Vzz; Pt2's d orbitals hold 8.95 electrons, and dxy + dx²−y² − (dxz + dyz)/2 − dz² is +0.02, with z along the axis of Vzz. These counts move charge from anions to cations, so they compare only between sites with like neighbours, and to about 0.03 electron. A positive imbalance makes Vzz more positive, but uneven p orbitals, which aren't counted, often outweigh it.", "The gradient at Pd, Pt1 and Pt2 is what is left of large parts that cancel. In our repeats of gradients over 0.3 × 10²¹ V/m² that passed our other checks, our DFT code's and VASP's sizes differed by over a quarter at 3 of 36 sites of Pd.", "At Pd and B, a coarser mesh of k-points may change the gradient by up to a quarter, or by 0.04 × 10²¹ V/m² where it is small.", "We haven't compared a gradient at Pt1 and Pt2 with measurement, so the known error doesn't cover it.", "Where the asymmetry is near 1, Vzz's sign and axis say little."]}, "run_times": {"this_property": ["Our DFT code, r²SCAN single point with electric field gradients (12 atoms, 1,210 k-points): 62 s on 16 vCPUs (Intel Xeon).", "Our DFT code, r²SCAN single point with electric field gradients on a coarser k-mesh as a check (12 atoms, 540 k-points): 54 s on 4 vCPUs (Intel Xeon).", "Our DFT code, r²SCAN single point (12 atoms, 540 k-points): 19 s on 16 vCPUs (AMD EPYC).", "Together these used 25 vCPU-minutes."]}}